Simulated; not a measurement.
{"formula": "KLiAg2I4", "space_group": "I222", "property": "Bader charges", "method": {"name": "r²SCAN+rVV10, with Bader's analysis of the density", "program": "our DFT code", "known_error": "In our tests on over 100 crystals, our DFT code's and VASP's mean charges of an element differed by 0.01 e in the median, and by about 0.3 e at most, in perchlorates, where our DFT code's match a calculation with all the electrons."}, "notes": ["A Bader charge is not an oxidation state: in a salt it's usually smaller, and in an alloy it also counts how the atoms share the space.", "Our own script averages the atoms' charges, and gives any maximum of the density on a bond between two like atoms of a non-metal or metalloid to those atoms.", "The values leave out spin–orbit coupling.", "The remaining notes are on the crystal's structure and ground state.", "r²SCAN+rVV10 puts Cu's and Ag's filled d levels too high, so such a compound's gap is typically 1 to 2 eV too narrow, and can close."], "structure": {"cell": {"a": 7.641, "b": 8.124, "c": 8.707}, "sites": [["K", "2a", 0, 0, 0], ["Li", "2c", 0, 0, 0.5], ["Ag", "4j", 0, 0.5, 0.1667], ["I", "8k", 0.2164, 0.2016, 0.3348]], "relaxed_in": "r²SCAN+rVV10", "starting_structure": "a calculated one from the Alexandria database"}, "values": {"mean_charges_e": {"K": 0.84, "Li": 0.89, "Ag": 0.32, "I": -0.59}, "mean_basin_volumes_Å3": {"K": 22.6, "Li": 4.0, "Ag": 23.9, "I": 48.1}}, "ground_state": {"method": "r²SCAN+rVV10", "program": "our DFT code", "energy_above_hull_meV_per_atom": 34, "magnetic_order": "none"}, "run_times": {"this_property": ["Our DFT code, r²SCAN+rVV10 single point with Bader charges (8 atoms, 192 k-points): 54 s on 4 vCPUs (Intel Xeon)."]}}